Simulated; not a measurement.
{"formula": "V3W3Si2", "space_group": "R32", "property": "plasma frequency and Fermi velocity", "method": {"name": "r²SCAN", "program": "The DFT code and BoltzTraP2 26.3.1", "known_error": "In our tests on 28 metals, its plasma frequencies missed the measured ones by 13% in the median and were mostly too high, most of all in the magnets Fe and FeSn, at 1.7 and 2.6 times the measured."}, "notes": ["BoltzTraP2 interpolated the bands from 213 irreducible k-points. The sums over the Fermi surface are at 300 K, without spin–orbit coupling. The plasma frequency is Drude's, unscreened. All electrons are taken to have one mean free path λ, which isn't calculated. Correlations that make electrons heavier are left out."], "values": {"plasma_frequency_eV": 3.32, "rms_fermi_velocity_1e5_m_per_s": 3.95, "resistivity_times_mean_free_path_1e-16_ohm_m2": 18.0, "lowest_plasma_frequency_eV": 3.29, "highest_plasma_frequency_eV": 3.38, "resistivity_times_mean_free_path_along_best_axis_1e-16_ohm_m2": 17.6, "resistivity_times_mean_free_path_along_worst_axis_1e-16_ohm_m2": 18.3}, "structure": {"cell": {"a": 6.776, "c": 8.291}, "sites": [["V", "9d", 0.252, 0, 0], ["W", "9e", 0.751, 0, 0.5], ["Si", "6c", 0, 0, 0.2426]], "relaxed_in": "r²SCAN", "starting_structure": "a calculated one, made by putting other elements into a structure from the Materials Project or the Crystallography Open Database and relaxing it with the learned potential PET-OMat"}, "ground_state": {"method": "r²SCAN", "program": "dft", "energy_above_hull_meV_per_atom": 0, "magnetic_order": "none"}, "notes_on_the_results": {"notes": ["The plasma frequency is 3.29 eV in the ab plane and 3.38 along c, with a root mean square of 3.32. On their own k-mesh, these sums have 0.37 states per eV and atom at the Fermi level.", "The resistivity times λ is 18.3 × 10⁻¹⁶ Ω m² in the ab plane and 17.6 along c, with a harmonic mean of 18.0."]}, "run_times": {"this_property": ["r²SCAN single point with band energies (8 atoms, 500 k-points, bands at 88 k-points): 22 s on 4 vCPUs (AMD EPYC).", "r²SCAN single point with band energies, 2 runs (8 atoms, 500 k-points): 11 s (bands at 213 k-points) and 16 s (bands at 320 k-points) on 16 vCPUs (AMD EPYC).", "BoltzTraP2, band interpolation and Boltzmann transport, 2 runs (8 atoms): 3 s (7 bands, 88 irreducible k-points) and 3 s (8 bands, 213 irreducible k-points) on 4 vCPUs (AMD EPYC).", "Together these used 9.1 vCPU-minutes."]}}